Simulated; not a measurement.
{"formula": "ScPt2Si3", "space_group": "C2/m", "property": "orbital make-up of the electronic states", "method": {"name": "r²SCAN, with Löwdin's projections of the states", "program": "our DFT code", "known_error": "In our tests on 61 crystals, our DFT code and VASP agreed within 0.05 eV on a centre and 1 point on a share nine times in ten, but another choice of orbitals often changes a share by 10 to 60% of itself, and typically moves a centre by 0.1 eV, or by 0.3 for an early metal's d and 0.7 for a metal's p."}, "notes": ["Our DFT code projects the states on free atoms' orbitals, made orthogonal by Löwdin's method, and our own script averages over energy, so counts and shares are approximate.", "A shell's centre is the mean energy of the middle 80% of its filled states, over all its element's atoms, and its marks are the means around their 10% and 90% points. Its count includes its share of the bonds, so a formally empty shell has one too.", "Energies are from the Fermi level, and states are counted down to −12 eV, or −17 for Sc 3d and Si 3p. A shell may have gaps between its marks, so its centre is a mean and needn't be a level. Weight in a distant band can pull a mark far out, and the centre too.", "Densities of states are of both spins, and are converged to about 5%, except beside narrow peaks and in dips. Those at the Fermi level are averaged over about 0.1 eV, so beside a steep edge they take in its tail.", "The rest of the states lies in shells that aren't named, such as most elements' outer s, or in no orbital, as between the atoms. Most metals' empty p shells aren't projected on, so their neighbours' counts and shares take in part of that weight.", "The d shell of Sc is wide enough to take in part of the neighbours' states, so its weight in the filled states and at the Fermi level can be too high.", "These states are calculated without spin–orbit coupling, which would split Pt 5d."], "caution": "The crystal's structure or ground state is in some doubt; see the notes after the results.", "values": {"filled_shells": {"Sc 3d": {"electrons_per_atom": 1.9, "centre_eV": -2.64, "lower_mark_eV": -7.2, "upper_mark_eV": -0.4}, "Pt 5d": {"electrons_per_atom": 8.9, "centre_eV": -4.73, "lower_mark_eV": -6.9, "upper_mark_eV": -2.4}, "Si 3p": {"electrons_per_atom": 2.8, "centre_eV": -4.43, "lower_mark_eV": -8.8, "upper_mark_eV": -1.0}}, "states_at_the_fermi_level_per_eV_per_atom": 0.23, "mean_states_per_eV_per_atom_in_ranges_from_the_fermi_level": {"−1.5 to 0 eV": 0.39, "−0.3 to 0 eV": 0.3, "0 to 0.3 eV": 0.21, "0 to 1.5 eV": 0.41}, "shares_at_the_fermi_level_percent": {"Si 3p": 35, "Sc 3d": 32, "Pt 5d": 14, "the rest": 20}, "states_at_the_fermi_level_per_eV_per_atom_of_its_element": {"Sc 3d": 0.43, "Pt 5d": 0.092, "Si 3p": 0.16}}, "structure": {"cell": {"a": 15.241, "b": 3.903, "c": 7.2, "beta": 116.8}, "sites": [["Sc", "4i", 0.1212, 0, 0.1506], ["Pt", "4i", 0.216, 0, 0.7087], ["Pt", "4i", 0.4905, 0, 0.1814], ["Si", "4i", 0.0452, 0, 0.6773], ["Si", "4i", 0.3186, 0, 0.1057], ["Si", "4i", 0.336, 0, 0.5418]], "relaxed_in": "r²SCAN", "starting_structure": "a calculated one from the Alexandria database"}, "ground_state": {"method": "r²SCAN", "program": "our DFT code", "energy_above_hull_meV_per_atom": 83, "magnetic_order": "none"}, "notes_on_the_results": {"notes": ["Within 1.5 eV of the Fermi level the density of states, per eV and atom and averaged over about 0.1 eV, is highest (0.92) at +1.45 eV. Within 1.5 eV of the Fermi level it is lowest (0.18) at +0.65 eV.", "The remaining notes are on the crystal's structure and ground state.", "Another structure of this formula, one built by analogy in space group I4/mmm, lies 32 meV per atom below the crystal."]}, "run_times": {"this_property": ["Our DFT code, r²SCAN single point with density of states (12 atoms, 600 k-points, 3,240-point k-mesh for the density of states): 63 s on 16 vCPUs (AMD EPYC)."]}}